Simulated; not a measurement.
{"formula": "LuScO2I2", "space_group": "C2/m", "property": "spin–orbit splittings at the band edges", "method": {"name": "r²SCAN with spin–orbit coupling", "program": "dft", "known_error": "In our tests on 11 semiconductors with no atom heavier than tellurium, r²SCAN's split-off energies were typically 5% under the measured ones (in Carrier and Wei, arXiv:cond-mat/0403409), while its gaps are usually too narrow, and its spin splittings have had only one test against measurement (Sakano et al., arXiv:1205.3005)."}, "notes": ["The bands, and so the gap, were made self-consistent with spin–orbit coupling, with no atom moved.", "The crystal has an inversion, which with time reversal keeps every level twofold, so no band's spins are split.", "r²SCAN puts lutetium's filled 4f level too high, so it may form the valence top here or mix into it, where a real crystal's doesn't.", "Coordinates of k are in the reciprocal axes of the conventional cell.", "The remaining notes are on the crystal's structure and ground state.", "The gap in r²SCAN+rVV10 is typically 20 to 30% too narrow, by our tests.", "With spin–orbit coupling a gap in r²SCAN+rVV10 is usually too narrow, so it needn't be nearer the real one than the gap without."], "structure": {"cell": {"a": 19.478, "b": 3.913, "c": 7.362, "beta": 91.58}, "sites": [["Lu", "4i", 0.1937, 0, 0.1226], ["Sc", "4i", 0.2042, 0, 0.6219], ["O", "4i", 0.2555, 0, 0.3769], ["O", "4i", 0.2541, 0, 0.8745], ["I", "4i", 0.0818, 0, 0.8354], ["I", "4i", 0.3998, 0, 0.6466]], "relaxed_in": "r²SCAN+rVV10", "starting_structure": "a calculated one, made by putting other elements into a structure from the Materials Project or the Crystallography Open Database and relaxing it with the learned potential PET-OMat"}, "values": {"r²SCAN_gap_without_the_coupling_eV": 2.67, "r²SCAN_gap_with_the_coupling_eV": 2.55, "valence_top_at": "Γ", "conduction_bottom_at": "zone-boundary point k = (0.5, 0.5, −0.5)", "valence_spin_splitting_meV": 0, "valence_spin_splitting_coefficient_α_eV_Å": 0, "conduction_spin_splitting_meV": 0, "conduction_spin_splitting_coefficient_α_eV_Å": 0}, "ground_state": {"method": "r²SCAN+rVV10", "program": "dft", "energy_above_hull_meV_per_atom": 7, "magnetic_order": "none"}, "notes_on_the_results": {"notes": ["Without the coupling, neither edge is a threefold level that lies clear of the other bands, so no split-off energy is given."]}, "run_times": {"this_property": ["r²SCAN single point, 2 runs (12 atoms): 12 s (36 k-points) and 32 s (144 k-points) on 4 vCPUs (Intel Xeon).", "r²SCAN single point with band energies (12 atoms, 36 k-points, bands at 99 k-points): 18 s on 16 vCPUs (Intel Xeon).", "r²SCAN single point with band energies, 2 runs (12 atoms, 36 k-points): 15 s (bands at 20 k-points) and 21 s (bands at 47 k-points) on 4 vCPUs (Intel Xeon).", "r²SCAN+SOC single point with band energies (12 atoms, 36 k-points, with a search for the band edges over many further k-points): 21 s on 16 vCPUs (Intel Xeon).", "Together these used 16 vCPU-minutes."]}}